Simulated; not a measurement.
{"formula": "PbVWO6", "space_group": "C2", "property": "magnetic ground state among collinear orders", "method": {"name": "r²SCAN+U (U = 1 eV on V and 3 eV on W)", "program": "dft", "known_error": "On oxides and halides with a U in our tests, it told rightly whether a magnet has a net moment or is an antiferromagnet in 158 of 184, missed measured ordered moments by 0.3 μB on average, and gave an order to 10 of 11 that really have none. Its competing phases and elements may have used any of our builds. Put on one zero, their energies agreed within 0.13 meV per atom in nine of ten, but about one magnetic run in fifty ended in another state."}, "notes": ["The moments are spins alone, and a site's is that within a sphere whose radius is about 0.4 of its atom's shortest bond.", "A label such as O3 counts that element's sites, in the structure's order.", "The values with spin–orbit coupling rest on a further run, with no atom moved and the spins started along c. All the others leave it out.", "A U can give moments to a compound with one d electron that really has none, as it does the metal SrVO₃, and VO₂, whose ions really pair."], "caution": "Some of these results are doubtful; see the notes after them.", "structure": {"cell": {"a": 5.078, "b": 9.065, "c": 5.338, "beta": 91.36}, "sites": [["Pb", "2a", 0, 0, 0], ["V", "2b", 0, 0.3328, 0.5], ["W", "2b", 0, 0.658, 0.5], ["O", "4c", 0.1162, 0.4967, 0.2999], ["O", "4c", 0.1955, 0.1852, 0.2929], ["O", "4c", 0.1981, 0.7996, 0.3031]], "relaxed_in": "r²SCAN+U (U = 1 eV on V and 3 eV on W)", "starting_structure": "a calculated one from the Alexandria database"}, "values": {"magnetic_order": "ferromagnetic", "kind_of_order_is_decided_in_this_method": false, "net_moment_μB_per_formula_unit": 1.0, "magnetisation_T": 0.095, "site_moments_μB": {"V": 0.8, "O3": -0.04}, "with_spin_orbit": {"sizes_of_spin_moments_μB": {"V": 0.8}, "net_spin_moment_μB_per_formula_unit": 1.0}, "without_it_on_the_same_k_points": {"sizes_of_spin_moments_μB": {"V": 0.8}, "net_spin_moment_μB_per_formula_unit": 1.0}, "list_of_orders": [{"order": "parallel spins", "energy_meV_per_magnetic_atom": 0}, {"order": "spins opposed in none of the V–V pairs at 5.08 Å, none at 5.20 Å and all at 5.34 Å", "energy_meV_per_magnetic_atom": 0.1}, {"order": "spins opposed in half of the V–V pairs at 5.08 Å, 1/4 at 5.20 Å and none at 5.34 Å", "energy_meV_per_magnetic_atom": 1.2}, {"order": "spins opposed in all of the V–V pairs at 5.08 Å, half at 5.20 Å and none at 5.34 Å", "energy_meV_per_magnetic_atom": 2.4}]}, "ground_state": {"method": "r²SCAN+U", "program": "dft", "energy_above_hull_meV_per_atom": 43}, "notes_on_the_results": {"notes": ["By their coarse meshes of k-points, the list's energies can be several meV off.", "The magnetic order is undecided, since the lowest states are too close to rank with confidence. One of them has opposed spins and no net moment, and the values are for another.", "This is the lowest state found from nine collinear starts. The list's distances and energies, per V, are from rougher runs with fewer k-points, on the structure relaxed from parallel spins. With the full k-points, and relaxed only where that promised a gain, the best other state lies 0.1 meV per V higher. The gap depends on the order: in r²SCAN+U and on the same k-points, another state, with opposed spins and no net moment, has a gap that is 0.18 eV wider. The list leaves out further states, from +2.5 up.", "The electrons with a U may settle in several states, and this is the lowest that a search found in this cell."]}}